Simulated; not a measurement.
{"formula": "C16H12CoN6S2", "space_group": "C2/c", "property": "refractive index and optical absorption", "method": {"name": "r²SCAN+rVV10 by independent particles, moved to HSE06's gap, without excitons, local fields, phonons or spin–orbit coupling", "program": "dft", "known_error": "We have no test on magnets, and in our tests on 54 other crystals with direct gaps over 1.2 eV, it missed the refractive index measured below the gap by 3% on average."}, "notes": ["HSE06 can open a false gap in a magnetic chalcogenide, pnictide or intermetallic compound of V, Cr, Fe, Co or Ni that is really a metal, or make a real gap far too wide: in one of our tests three times the measured one.", "The onsets share the error of HSE06's gap. In our tests on 44 magnetic insulators of 3d metals, HSE06 missed the measured gap, mostly an edge of absorption, by 0.7 eV on average, and was usually too wide.", "Coordinates of k are in the reciprocal axes of the conventional cell.", "The remaining notes are on the crystal's structure and ground state.", "Without a U, the gap in r²SCAN+rVV10 of a compound with moments on an open d shell can be several times too narrow.", "r²SCAN+rVV10 can choose the wrong magnetic order, or give one to a crystal that really has none."], "caution": "Some of these results are doubtful; see the notes after them.", "structure": {"cell": {"a": 21.742, "b": 7.47, "c": 11.004, "beta": 113.24}, "sites": [["Co", "4a", 0, 0, 0], ["C", "8f", 0.0662, 0.2974, 0.2216], ["C", "8f", 0.106, 0.0903, 0.8684], ["C", "8f", 0.1379, 0.1765, 0.6864], ["C", "8f", 0.1558, 0.1179, 0.8178], ["C", "8f", 0.188, 0.1931, 0.6387], ["C", "8f", 0.2232, 0.0871, 0.8998], ["C", "8f", 0.2276, 0.3877, 0.1484], ["C", "8f", 0.2456, 0.3368, 0.2795], ["N", "8f", 0.0468, 0.1869, 0.1391], ["N", "8f", 0.0656, 0.064, 0.9101], ["N", "8f", 0.071, 0.2163, 0.605], ["H", "8f", 0.0482, 0.2867, 0.655], ["H", "8f", 0.0684, 0.2902, 0.5249], ["H", "8f", 0.1743, 0.2381, 0.5376], ["H", "8f", 0.1755, 0.4086, 0.0849], ["H", "8f", 0.207, 0.319, 0.3176], ["H", "8f", 0.2359, 0.0459, 1.0012], ["S", "8f", 0.0934, 0.4491, 0.3362]], "relaxed_in": "r²SCAN+rVV10", "starting_structure": "a measured one from the Crystallography Open Database"}, "values": {"refractive_index_at_long_wavelengths": 1.82, "electronic_permittivity": 3.3, "refractive_index_at_589_nm": 1.86, "refractive_index_at_589_nm_by_polarisation": {"along b": 1.72, "at 51° from a": 1.9, "at 27° from c": 1.96}, "birefringence_at_long_wavelengths": 0.217, "birefringence_at_589_nm": 0.234, "abbe_number": 24, "onset_of_direct_absorption_at_1_per_μm_eV": 3.74, "onset_above_band_gap_eV": 0.41, "onset_of_direct_absorption_at_10_per_μm_eV": 4.24, "direct_absorption_at_589_nm_per_μm": 0, "efficiency_of_an_ideal_solar_cell_0.5_μm_thick_by_direct_absorption_percent": 0.3}, "ground_state": {"method": "r²SCAN+rVV10", "program": "dft", "energy_above_hull_meV_per_atom": 237, "magnetic_order": "ferromagnetic", "kind_of_order_is_decided_in_this_method": false}, "notes_on_the_results": {"notes": ["Every transition is moved up by 2.10 eV, which makes the least direct gap 3.33 eV, as in HSE06. That is also its band gap.", "The transition across r²SCAN+rVV10's least direct gap, at the zone-boundary point k = (1, 0, 0), is forbidden or nearly so: its Kane energy 2|p|²/m is under 0.01 eV. The first transition at that point whose mean Kane energy is 1 eV or more lies 2.22 eV higher.", "Direct absorption that is under 1 per μm, but can still matter in a thick piece, begins at the least direct gap of 3.33 eV.", "Some polarisation reaches 1 per μm at 3.72 eV, but from 3.82 to 4.03 eV none does, and only at 4.23 eV do they all. The first polarisation lies along b and the last at 5° from a, 90° apart. In between, the strongest absorption falls back to 0.00 per μm, at 3.95 eV.", "Up to 10 eV, the mean ε₂, smoothed by 0.1 eV, has peaks of 1.7 at 4.3 eV, 0.76 at 5.0 eV, 4.6 at 6.6 eV and 5.2 at 8.1 eV.", "The shift exceeds the gap that it corrects, so the strength of the absorption near the edge is uncertain. Where that absorption is strong, the index is uncertain too, even at long wavelengths. In a magnet one shift for all transitions is crude, and those within an ion's own shell, which colour many such crystals, are missing. Local fields would lower the index and the absorption most for light polarised perpendicular to its chains.", "A weaker band lies below the main absorption, and the onset at 1 per μm may be either's.", "The remaining notes are on the crystal's structure and ground state.", "The magnetic order is undecided, since the lowest states are too close to rank with confidence."]}, "run_times": {"this_property": ["HSE06 single point with band energies (74 atoms, 9 k-points, bands at 6 k-points, spin-polarised): 1.7 min on 32 vCPUs (AMD EPYC).", "r²SCAN+rVV10 single point with independent-particle optics (74 atoms, 64 k-points, 338 bands, k·p interpolation between the k-points, spin-polarised): 3.1 min on 16 vCPUs (AMD EPYC).", "r²SCAN+rVV10 single point with independent-particle optics (74 atoms, 64 k-points, 1 k-point for the optics, 100 empty bands, spin-polarised): 4.2 min on 16 vCPUs (AMD EPYC).", "Together these used 2.9 vCPU-hours."]}}